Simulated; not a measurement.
{"formula": "V5GaSi2", "space_group": "I4/mcm", "property": "magnetic ground state among collinear orders", "method": {"name": "r²SCAN", "program": "dft", "known_error": "On metals of V to Ni other than oxides and halides in our tests, it told rightly whether a magnet has a net moment or is an antiferromagnet in 82 of 96, made strong magnets' net moments 14% too large on average, and gave moments to 13 of 22 that have no magnetic order. Its competing phases and elements may have used any of our builds. Put on one zero, their energies agreed within 0.13 meV per atom in nine of ten, but about one magnetic run in fifty ended in another state."}, "structure": {"cell": {"a": 6.225, "c": 10.977}, "sites": [["V", "4c", 0, 0, 0], ["V", "16l", 0.1646, 0.6646, 0.1503], ["Ga", "4a", 0, 0, 0.25], ["Si", "8h", 0.3673, 0.8673, 0]], "relaxed_in": "r²SCAN", "starting_structure": "a calculated one from the Alexandria database"}, "values": {"magnetic_order": "none", "kind_of_order_is_decided_in_this_method": true, "net_moment_μB_per_formula_unit": 0.0}, "ground_state": {"method": "r²SCAN", "program": "dft", "energy_above_hull_meV_per_atom": 37}, "notes_on_the_results": {"notes": ["No lower state came from starting with parallel or opposed spins."]}}